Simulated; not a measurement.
{"formula": "Ba2Cu2CoO2S2", "space_group": "I4/mmm", "property": "magnetic ordering temperature, exchange couplings and magnons", "method": {"name": "r²SCAN fit to collinear orders' energies, with a classical Monte Carlo", "program": "The DFT code and UppASD 6.0.2", "known_error": "On insulators in our tests, it came within a quarter of the measured ordering temperature for 8 of 17, and was mostly too high."}, "notes": ["Those differ slightly, which adds to the error of any difference between the runs, and can by itself fail a check.", "The couplings are from the energies of collinear orders, with the relaxed crystal held. 14 runs were made, in cells of up to 36 atoms. The k-meshes have 32 to 80 points. The order's distortion, which is averaged out of the structure, is left out of these runs too. It lowers the calculated order, so the model can understate that order's stability and its ordering temperature.", "The Curie–Weiss temperature is much rougher than an ordering temperature, and can have the wrong sign where couplings compete.", "With the same couplings, quantum spins S would have mean-field and Curie–Weiss temperatures (S + 1)/S times as large as these classical ones.", "The remaining notes are on the crystal's structure and ground state.", "r²SCAN can choose the wrong magnetic order, or give one to a crystal that really has none.", "r²SCAN puts the magnetic metals Cr, Fe and Co too low in energy beside many of their compounds, so this crystal's energy above the hull may be too high."], "caution": "Some of these results are doubtful; see the notes after them.", "structure": {"cell": {"a": 4.006, "c": 19.366}, "sites": [["Ba", "4e", 0, 0, 0.4036], ["Cu", "4d", 0, 0.5, 0.25], ["Co", "2a", 0, 0, 0], ["O", "4c", 0, 0.5, 0], ["S", "4e", 0, 0, 0.1812]], "relaxed_in": "r²SCAN", "starting_structure": "a calculated one from the Materials Project"}, "values": {"neel_temperature_K": null}, "ground_state": {"method": "r²SCAN", "program": "dft", "energy_above_hull_meV_per_atom": 90, "magnetic_order": "antiferromagnetic"}, "notes_on_the_results": {"notes": ["The fit is too poor for any of the figures below to be given as a value. Such a misfit comes from couplings of more than two spins, from orbitals that are filled differently in different orders, or from longer couplings than could be fitted.", "They are fitted to E = −Σ J e·e over pairs of unit vectors, so a positive J favours parallel spins. There are 4 couplings, out to 10.1 Å, which take in those of longer bonds. Of the couplings, 1 is too small to tell from none, and taken as none. The fit misses the energies by 49 meV per spin, where those energies span 440 meV per spin. The spins are Co 2.7 μB, by the orders' net moments.", "The chief couplings in meV, each with the first atom's number of such neighbours and how their spins lie: Co–Co −72.1 (4 at 4.01 Å, opposed), +73.7 (4 at 5.67 Å, parallel), −32.8 (4 at 8.01 Å, parallel).", "All of one atom's couplings add up to: Co +452 meV. In such a sum each counts as positive where it favours this order. In the model, parallel spins lie 288 meV per spin above this order, with the structure held.", "In the model this order is stable against every small turn, so no spiral, canting or other order lies lower.", "In a classical Monte Carlo (UppASD) it orders at 668 K, against 1750 K in mean field. In one direction its order has next to no stiffness, since its layers or chains are hardly coupled or since couplings cancel, and a lone layer or chain of such spins never quite orders. So the Monte Carlo's figure is only an estimate: the temperature at which the order spreads across the finite sample that was simulated, or across one of its layers. Whether and where the real crystal orders would depend on its anisotropy and on quantum fluctuations, which are left out. The Curie–Weiss temperature is −483 K.", "Magnons, by UppASD's linear spin-wave theory without anisotropy: their band is 650 meV wide, and long waves travel at 100 km/s in the fastest direction. The long waves' speed in the slowest direction couldn't be settled.", "The remaining notes are on the crystal's structure and ground state.", "In its magnetic order, a distortion strains the crystal by up to 0.9%, which is averaged out in the structure that is given.", "Without a U, the gap in r²SCAN of a compound with moments on an open d shell can be several times too narrow."]}, "run_times": {"this_property": ["r²SCAN single point (18 atoms, 75 k-points, spin-polarised): 41 s on 4 vCPUs (AMD EPYC).", "r²SCAN single point, 8 runs (spin-polarised): from 12 s (18 atoms, 80 k-points) to 1.9 min (36 atoms, 32 k-points) on 16 vCPUs, summing to 6.3 min.", "r²SCAN single point, 3 runs (18 atoms, spin-polarised): from 2.8 min (64 k-points) to 7.7 min (75 k-points) on 4 vCPUs (AMD EPYC), summing to 16 min.", "r²SCAN single point, 2 runs (36 atoms, 45 k-points, spin-polarised): 5.7 to 5.8 min each on 16 vCPUs (AMD EPYC).", "UppASD, classical Heisenberg Monte Carlo temperature scan with the model's ground state and spin waves (2 spins and 12 couplings per cell, supercells of some thousands of spins): 28 s on 16 vCPUs (AMD EPYC).", "Together these used 6.0 vCPU-hours."]}}